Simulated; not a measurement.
{"formula": "CdSc2Se4", "space_group": "Fd-3m", "property": "point defect", "of": {"defect": "interstitial H"}, "method": {"name": "HSE06 supercell at one k-point, with the atoms held where r²SCAN+rVV10 left them after a search in PBEsol, and corrected for its size", "program": "VASP 6.6.1, with our DFT code for the band gap and the permittivities, and pydefect 0.10.1 for the correction", "known_error": "Hydrogen's levels were 0.09 eV from measured ones on average in eight semiconductors."}, "notes": ["Charges from +1 to −1 were calculated, in a supercell of 56 atoms whose images lie 11.2 Å apart. There, at one mean-value k-point, away from Γ, VASP relaxed ten defect structures with PBEsol, and then, with r²SCAN+rVV10, the best at each charge that the defect held. A relaxation stops, often at its first step in the second functional, once it is predicted to gain under 4 meV more in the first or 8 meV in the second, and that gain is counted. One that runs out of steps may have up to 50 meV left. The size correction (after Kumagai and Oba) uses a static permittivity of 15.5.", "Only its likeliest places were calculated, so a lower one may have been missed. Only the nearest neighbours are listed, so longer bonds may be left out.", "A shallow level's depth isn't the hybrid's own, since the model takes its mass and permittivity from the study in r²SCAN."], "caution": "The crystal's structure or ground state is in some doubt; see the notes after the results.", "values": {"host_band_gap_eV": 1.36, "stable_charges": [1, 0], "transition_levels": [{"charges": "+1/0", "above_valence_band_eV": 1.34, "below_conduction_band_eV": 0.01, "kind": "shallow donor"}]}, "structure": {"origin_choice": 2, "cell": {"a": 11.229}, "sites": [["Cd", "8a", 0.125, 0.125, 0.125], ["Sc", "16d", 0.5, 0.5, 0.5], ["Se", "32e", 0.2596, 0.2596, 0.2596]], "relaxed_in": "r²SCAN+rVV10", "starting_structure": "a calculated one from the Materials Project"}, "ground_state": {"method": "r²SCAN+rVV10", "program": "our DFT code", "energy_above_hull_meV_per_atom": 0, "magnetic_order": "none"}, "notes_on_the_results": {"notes": ["VASP then ran HSE06 on three of the defect's structures and on the perfect cell, with the atoms held. Those are the states that were stable in r²SCAN or might become so, and the hybrid hasn't tested any other charge. The valence-band top is the perfect cell's highest level, moved by r²SCAN's step from its k-point to the true top, and the gap of 1.4 eV is HSE06's by our DFT code.", "As the Fermi level rises through the gap, the defect's charge goes from +1 to 0. (+1/0) is shallow: no deeper state of its electron was found, and a hydrogen-like model with a calculated band mass of 0.25 free-electron masses binds it by roughly 0.014 eV. No negative state was found to be stable in the gap (though the crossing (+1/−1) lies only 0.10 eV inside the conduction band).", "Counting from the valence-band top, the study from r²SCAN+rVV10's energies, in the same gap, has (+1/−1) at 1.32 eV.", "At a charge of +1, it has 1 Se at 1.53 Å.", "The remaining notes are on the crystal's structure and ground state.", "At its size, the gap in r²SCAN+rVV10 is typically 20 to 40% too narrow, by our tests, and can be under half the real one."]}, "run_times": {"this_property": ["Our DFT code, r²SCAN single point, 2 runs (14 atoms): 6 s (3×3×3 k-mesh) and 10 s (5×5×5 k-mesh) on 4 vCPUs (AMD EPYC).", "Our DFT code, r²SCAN single point with band energies, 2 runs (14 atoms, 4×4×4 k-mesh): 10 s (bands at 2 k-points) and 20 s (bands at 32 k-points) on 4 vCPUs (AMD EPYC).", "Our DFT code, HSE06 single point (14 atoms, 4×4×4 k-mesh): 33 s on 16 vCPUs (AMD EPYC 9R45).", "Our DFT code, r²SCAN single point with band energies (14 atoms, 4×4×4 k-mesh, bands at 4 k-points): 5 s on 4 vCPUs (AMD EPYC 9R45).", "Our DFT code, r²SCAN DFPT Γ-point phonons, permittivity and Born charges with their ground state (14 atoms, 4×4×4 k-mesh, 6×6×6 k-mesh for the density and further k-points of its own for the field's response): 2.4 min on 4 vCPUs (Intel Xeon 6975P-C).", "pydefect, finite-size charge corrections, 12 runs: 2 s each on 4 vCPUs, summing to 24 s.", "Its runs, timed or not, include those on the perfect crystal, and the semilocal search for the defect's structures."]}}